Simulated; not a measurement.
{"formula": "Ge2SeS", "space_group": "R3m", "property": "second-order optical susceptibility", "method": {"name": "r²SCAN perturbation theory to third order, for the electrons at low frequency with the ions held, on the structure from r²SCAN+rVV10", "program": "The DFT code, with our own scripts for the figures over directions", "known_error": "In our tests on CdTe, ZnGeP₂, GaAs and ZnO, whose gaps in r²SCAN are under 1.5 eV, the largest entries were 1.2, 1.2, 1.35 and 3.2 times those measured with infrared light (ZnO's by Zu et al., arXiv:2304.14532), and a smaller entry was far rougher."}, "notes": ["The response has local fields but no excitons, and keeps r²SCAN's own gap, which is about 0.5 eV on its k-mesh, though a mesh can miss the band edges.", "d is half of χ⁽²⁾, in Voigt's notation with x along a and z along c. Symmetry, and Kleinman's at low frequency, gives the entries that aren't listed, and all change sign in the inverted crystal.", "A powder's d is Kurtz and Perry's root mean square over orientations, which ignores phase matching. The largest d is a size, without its sign."], "caution": "The crystal's structure or ground state is in some doubt; see the notes after the results.", "structure": {"cell": {"a": 3.591, "c": 26.787}, "sites": [["Ge", "3a", 0, 0, 0], ["Ge", "3a", 0, 0, 0.164], ["Se", "3a", 0, 0, 0.5513], ["S", "3a", 0, 0, 0.3819]], "relaxed_in": "r²SCAN+rVV10", "starting_structure": "a calculated one from the Alexandria database"}, "values": {"powder_d_pm_per_V": 45.5, "largest_d_with_pump_and_harmonic_polarised_alike_pm_per_V": 88.7, "light_polarised_for_that_d": "along c", "d_pm_per_V": {"d33": -88.7, "d22": 32.0, "d31": -5.84}, "refractive_indices_for_light_polarised": {"across c": 3.009, "along c": 2.637}, "miller_ratio_pm_per_V": 0.114}, "ground_state": {"method": "r²SCAN+rVV10", "program": "dft", "energy_above_hull_meV_per_atom": 96, "magnetic_order": "none"}, "notes_on_the_results": {"notes": ["Miller's ratio is the powder's d over the cube of the mean linear susceptibility. The run bounds its own numerical error at 0.08 pm/V in an entry of d.", "The remaining notes are on the crystal's structure and ground state.", "Another structure of this formula, one from the Materials Project in space group Pmc2_1, lies 65 meV per atom below the crystal.", "In r²SCAN+rVV10, a gap as narrow as this crystal's is often half the real one, or less."]}, "run_times": {"this_property": ["r²SCAN DFPT Raman tensors and χ⁽²⁾ with their ground state (4 atoms, 100 k-points, 1,372-point k-mesh for the density and further k-points of its own for the field's response): 1.7 min on 16 vCPUs (AMD EPYC)."]}}